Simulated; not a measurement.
{"formula": "La2CoN2", "space_group": "I4/mmm", "property": "relaxed structure and formation energy", "method": {"name": "r²SCAN", "program": "dft", "known_error": "On magnetic metals in our tests, it missed measured formation enthalpies by 0.08 eV per atom and volumes by 2% on average. Its competing phases and elements may have used any of our builds. Put on one zero, their energies agreed within 0.13 meV per atom in nine of ten, but about one magnetic run in fifty ended in another state."}, "notes": ["A learned potential took the relaxation's first steps, and DFT finished it. No distortion of lower symmetry was looked for, except any that an order of spins or orbitals brings, so the crystal may be unstable against one.", "The hull is built from a list of measured and predicted phases of these elements, in the same method. Most of those were relaxed by a learned potential and then loosely by DFT, which in a few left the potential's cell as it was.", "In our tests the cohesive energies of 22 transition metals missed by 0.4 eV per atom on average, and a compound carries its elements' errors in proportion.", "The states at the Fermi level are averaged over about 0.1 eV.", "Our list of phases has no other structure of this formula, so none was compared.", "r²SCAN can give a metal moments that are too large, or that the real one lacks, and can choose the wrong order.", "r²SCAN puts the magnetic metals Cr, Fe and Co too low in energy beside many of their compounds, so this crystal's energy above the hull may be too high."], "caution": "Some of these results are doubtful; see the notes after them.", "values": {"formation_energy_eV_per_atom": -1.167, "energy_above_hull_meV_per_atom": 57, "cohesive_energy_eV_per_atom": 5.6, "band_gap_eV": 0.0, "states_at_fermi_level_per_eV_per_atom": 0.34, "unenhanced_sommerfeld_coefficient_mJ_per_K2_per_mol_of_atoms": 0.79, "density_g_per_cm3": 7.03, "volume_Å3_per_atom": 17.23, "magnetic_order": "antiferromagnetic", "kind_of_order_is_decided_in_this_method": false, "net_moment_μB_per_formula_unit": 0.0, "dimensions_of_bonding": 3, "is_polar": false, "nearest_neighbours_Å": {"Co–N": 1.82, "La–N": 2.45}, "neighbours": {"La": "5 N (1 at 2.45 and 4 at 2.68 Å), 4 Co at 3.19 Å and 9 La (1 at 3.45, 4 at 3.70 and 4 at 3.79 Å)", "Co": "2 N at 1.82 Å (180° apart) and 8 La at 3.19 Å", "N": "1 Co at 1.82 Å and 5 La (1 at 2.45 and 4 at 2.68 Å)"}, "shortest_distances_of_other_pairs_Å": {"Co–Co": 3.79}, "lowest_mixture_of_other_formulas": [{"formula": "LaN", "space_group": "I4mm", "share_of_atoms": 0.8, "formation_energy_eV_per_atom": -1.531, "structure_is_from": "our own calculations"}, {"formula": "Co", "share_of_atoms": 0.2}], "energy_above_that_mixture_meV_per_atom": 57}, "structure": {"cell": {"a": 3.792, "c": 11.984}, "sites": [["La", "4e", 0, 0, 0.3562], ["Co", "2a", 0, 0, 0], ["N", "4e", 0, 0, 0.1518]], "relaxed_in": "r²SCAN", "before_relaxation": {"source": "a calculated one from the Alexandria database", "space_group": "I4/mmm", "cell": {"a": 3.779, "c": 12.047}, "sites": [["La", "4e", 0, 0, 0.3555], ["Co", "2a", 0, 0, 0], ["N", "4e", 0, 0, 0.1529]]}}, "notes_on_the_results": {"notes": ["Through its 5 N, La shares edges with 8 La, and corners with 4 La (La–N–La 176°). That count leaves out Co.", "The formation energy is relative to double hcp La, ferromagnetic fcc Co (lower in r²SCAN than its usual form) and N₂ molecules.", "The LaN in the mixture lies 12 meV per atom below a measured form, which is in space group Fm-3m (COD 1537959).", "The relaxed crystal is itself among the listed phases, one from Alexandria.", "The magnetic order is undecided, since the lowest states are too close to rank with confidence.", "A non-collinear magnetic order, of which none was calculated, is likely to be lower."]}, "run_times": {"relaxation_and_ground_state": ["The learned potential PET-OMat, first guess at the structure, which DFT may not use (5 atoms): 10 s on 4 vCPUs (AMD EPYC).", "r²SCAN single point, 12 runs: from 6 s (5 atoms, 512 k-points, light settings) to 18 s (5 atoms, 1,024 k-points, spin-polarised) on 4 vCPUs (AMD EPYC), summing to 2.5 min.", "r²SCAN single point, 5 runs (spin-polarised): from 11 s (10 atoms, 288 k-points, light settings) to 68 s (10 atoms, 512 k-points) on 16 vCPUs (AMD EPYC), summing to 2.2 min.", "r²SCAN relaxation (5 atoms, 512 k-points, spin-polarised, 6 steps): 19 s on 4 vCPUs (AMD EPYC).", "r²SCAN relaxation (10 atoms, 216 k-points, spin-polarised, 5 steps): 17 s on 16 vCPUs (AMD EPYC).", "r²SCAN single point with band energies (10 atoms, 512 k-points, bands at 207 k-points, spin-polarised): 65 s on 16 vCPUs (AMD EPYC).", "Together these used 69 vCPU-minutes."]}}